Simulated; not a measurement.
{"formula": "Hf5Ru4In", "space_group": "P4/mmm", "property": "relaxed structure and formation energy", "method": {"name": "r²SCAN", "program": "dft", "known_error": "On alloys and other crystals with few anions or none in our tests, it missed measured formation enthalpies by 0.05 eV per atom and volumes by 1.5% on average. Its competing phases and elements may have used any of our builds. Put on one zero, their energies agreed within 0.13 meV per atom in nine of ten, but about one magnetic run in fifty ended in another state."}, "notes": ["A learned potential took the relaxation's first steps, and DFT finished it. No distortion of lower symmetry was looked for, except any that an order of spins or orbitals brings, so the crystal may be unstable against one.", "The values with spin–orbit coupling rest on a further run, with no atom moved. All the others leave it out.", "The hull is built from a list of measured and predicted phases of these elements, in the same method. Most of those were relaxed by a learned potential and then loosely by DFT, which in a few left the potential's cell as it was.", "In our tests the cohesive energies of 22 transition metals missed by 0.4 eV per atom on average, and a compound carries its elements' errors in proportion.", "The states at the Fermi level are averaged over about 0.1 eV.", "A label such as Hf1 counts that element's sites, in the structure's order.", "The formation energy is relative to hcp Hf, hcp Ru and tetragonal In.", "Our list of phases has no other structure of this formula, so none was compared."], "structure": {"cell": {"a": 3.194, "c": 17.582}, "sites": [["Hf", "1a", 0, 0, 0], ["Hf", "2g", 0, 0, 0.1855], ["Hf", "2g", 0, 0, 0.3716], ["Ru", "2h", 0.5, 0.5, 0.0923], ["Ru", "2h", 0.5, 0.5, 0.2782], ["In", "1d", 0.5, 0.5, 0.5]], "relaxed_in": "r²SCAN", "before_relaxation": {"source": "a calculated one from the Alexandria database", "space_group": "P4/mmm", "cell": {"a": 3.194, "c": 17.809}, "sites": [["Hf", "1a", 0, 0, 0], ["Hf", "2g", 0, 0, 0.1856], ["Hf", "2g", 0, 0, 0.3714], ["Ru", "2h", 0.5, 0.5, 0.092], ["Ru", "2h", 0.5, 0.5, 0.2776], ["In", "1d", 0.5, 0.5, 0.5]]}}, "values": {"formation_energy_eV_per_atom": -0.698, "energy_above_hull_meV_per_atom": 45, "cohesive_energy_eV_per_atom": 6.64, "band_gap_eV": 0.0, "states_at_fermi_level_per_eV_per_atom": 0.34, "unenhanced_sommerfeld_coefficient_mJ_per_K2_per_mol_of_atoms": 0.79, "density_g_per_cm3": 13.07, "volume_Å3_per_atom": 17.94, "magnetic_order": "none", "formation_energy_with_spin_orbit_eV_per_atom": -0.706, "band_gap_with_spin_orbit_eV": 0.0, "states_at_fermi_level_with_spin_orbit_per_eV_per_atom": 0.33, "dimensions_of_bonding": 3, "is_polar": false, "nearest_neighbours_Å": {"Hf–Ru": 2.78, "Hf–In": 3.19}, "neighbours": {"Hf1": "8 Ru at 2.78 Å and 6 Hf (4 at 3.19 and 2 at 3.26 Å)", "Hf2": "8 Ru at 2.79 Å and 6 Hf (4 at 3.19, 1 at 3.26 and 1 at 3.27 Å)", "Hf3": "4 Ru at 2.79 Å, 4 In at 3.19 Å and 5 Hf (4 at 3.19 and 1 at 3.27 Å)", "Ru1": "8 Hf (4 at 2.78 and 4 at 2.79 Å) and 6 Ru (4 at 3.19, 1 at 3.25 and 1 at 3.27 Å)", "Ru2": "8 Hf at 2.79 Å and 5 Ru (4 at 3.19 and 1 at 3.27 Å)", "In": "8 Hf at 3.19 Å and 4 In at 3.19 Å [cuboctahedron]"}, "shortest_distances_of_other_pairs_Å": {"Ru–In": 3.9}, "lowest_mixture_of_other_formulas": [{"formula": "HfRu", "space_group": "Pm-3m", "share_of_atoms": 0.8, "formation_energy_eV_per_atom": -0.864, "structure_is_from": "the Materials Project"}, {"formula": "HfIn", "space_group": "P4/mmm", "share_of_atoms": 0.2, "formation_energy_eV_per_atom": -0.257, "structure_is_by_analogy": true}], "energy_above_that_mixture_meV_per_atom": 45}, "notes_on_the_results": {"notes": ["No lower state came from starting with parallel or opposed spins."]}, "run_times": {"relaxation_and_ground_state": ["The learned potential PET-MAD, first guess at the structure, which DFT may not use (10 atoms): 13 s on 4 vCPUs (AMD EPYC).", "r²SCAN single point, 9 runs (10 atoms): from 10 s (256 k-points, light settings) to 41 s (50 k-points, spin-polarised) on 4 vCPUs, summing to 3.2 min.", "r²SCAN single point, 4 runs (20 atoms, spin-polarised, light settings): from 13 s to 21 s (both of those: 128 k-points) on 16 vCPUs (AMD EPYC), summing to 72 s.", "r²SCAN relaxation, 2 runs (10 atoms, 5 steps): 12 s (256 k-points) and 13 s (484 k-points) on 16 vCPUs.", "r²SCAN single point with band energies (10 atoms, 288 k-points, bands at 151 k-points): 16 s on 16 vCPUs (AMD EPYC).", "r²SCAN single point with density of states (10 atoms, 98 k-points, 784-point k-mesh for the density of states): 21 s on 4 vCPUs (AMD EPYC).", "r²SCAN+SOC single point with density of states (10 atoms, 98 k-points, 784-point k-mesh for the density of states): 37 s on 16 vCPUs (AMD EPYC).", "Together these used 55 vCPU-minutes."]}}